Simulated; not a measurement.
{"formula": "NaNbCl6", "space_group": "P2_1/c", "property": "pair of antisites", "of": {"defect": "Na and Nb on each other's sites", "charge": 0}, "method": {"name": "r²SCAN+rVV10 supercell, relaxed in a fixed cell", "program": "dft", "known_error": "It wasn't checked against measurement; in our tests larger cells changed it by up to 0.52 eV, and may change it by more where the two atoms aren't neighbours or leave their sites."}, "notes": ["Only the neutral defect was calculated, though in a crystal with a gap a charged one may cost less.", "The remaining notes are on the crystal's structure and ground state.", "The gap of a halide in r²SCAN+rVV10 is typically 25 to 35% too narrow, by our tests."], "caution": "Some of these results are doubtful; see the notes after them.", "values": {"energy_to_exchange_two_nearby_atoms_eV": null}, "structure": {"cell": {"a": 6.308, "b": 6.79, "c": 18.73, "beta": 91.15}, "sites": [["Na", "4e", 0.2033, 0.1878, 0.2527], ["Nb", "4e", 0.2592, 0.7145, 0.6129], ["Cl", "4e", 0.0506, 0.0345, 0.8461], ["Cl", "4e", 0.0816, 0.0097, 0.654], ["Cl", "4e", 0.1056, 0.7472, 0.0028], ["Cl", "4e", 0.3835, 0.6826, 0.7391], ["Cl", "4e", 0.4146, 0.0852, 0.0889], ["Cl", "4e", 0.4409, 0.1052, 0.4107]], "relaxed_in": "r²SCAN+rVV10", "starting_structure": "a measured one from the Crystallography Open Database"}, "ground_state": {"method": "r²SCAN+rVV10", "program": "dft", "energy_above_hull_meV_per_atom": 0, "magnetic_order": "none"}, "notes_on_the_results": {"notes": ["Its energy isn't settled. Of the 95 atoms over 5.0 Å away, it moves 2 by more than the 0.5 Å that is allowed. The largest such move is Cl's 0.55 Å, so the supercell may be too small for it, or the crystal unstable. In a supercell of 128 atoms that repeats every 13.6 Å, the calculation gave 3.57 eV for the exchange of Na–Nb (3.80 Å). A lone swap's energy in this crystal may be very different, so nothing here counts as a value. A learned potential (PET-OMat) gave DFT its first guess."]}, "run_times": {"this_property": ["The learned potential PET-OMat, relaxations of a supercell with an antisite pair (128 atoms, 3 defect positions): 4.1 min on 16 vCPUs (AMD EPYC).", "r²SCAN+rVV10 relaxation in a fixed cell, 3 runs (128 atoms, 3 k-points): from 85 s (7 steps) to 1.8 min (12 steps) on 16 vCPUs (AMD EPYC), summing to 4.7 min.", "r²SCAN+rVV10 single point, 6 runs: from 9 s (32 atoms, 36 k-points) to 1.7 min (128 atoms, 3 k-points, spin-polarised) on 16 vCPUs (AMD EPYC), summing to 7.3 min.", "r²SCAN+rVV10 single point (32 atoms, 12 k-points): 14 s on 4 vCPUs (AMD EPYC).", "Together these used 4.3 vCPU-hours.", "Its runs, timed or not, include those on the perfect crystal."]}}